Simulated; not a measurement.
{"formula": "Ca2RhGa2", "space_group": "C2/m", "property": "electric field gradients and quadrupole couplings", "method": {"name": "r²SCAN", "program": "dft", "known_error": "In our tests on 74 crystals, 83 quadrupole couplings of various elements lay typically 10% from the measured ones, and within 25% four times in five, though small ones can be far off."}, "notes": ["The gradients are for atoms at rest. Vzz is the tensor's principal value of largest size. A coupling is the size of eQVzz/h, for the isotope's tabulated quadrupole moment Q (Stone, IAEA, INDC(NDS)-0833, 2021). A site's number counts its element's sites in the structure's order."], "caution": "Some of these results are doubtful; see the notes after them.", "values": {"sites": {"Ca1": {"Vzz_1e21_V_per_m2": -1.34, "asymmetry": 0.88, "isotope": "43Ca", "quadrupole_coupling_size_MHz": 1.33, "highest_NQR_line_MHz": 0.26}, "Ca2": {"Vzz_1e21_V_per_m2": 1.24, "asymmetry": 0.61, "isotope": "43Ca", "quadrupole_coupling_size_MHz": 1.23, "highest_NQR_line_MHz": 0.252}, "Rh": {"Vzz_1e21_V_per_m2": -3.31, "asymmetry": 0.79}, "Ga1": {"Vzz_1e21_V_per_m2": -4.89, "asymmetry": 0.88, "Vzz_axis": "along b", "isotope": "69Ga", "quadrupole_coupling_size_MHz": 20.2, "highest_NQR_line_MHz": 11.3}, "Ga2": {"Vzz_1e21_V_per_m2": -6.18, "asymmetry": 0.14, "Vzz_axis": "at 18° to its shortest bond (to Rh)", "isotope": "69Ga", "quadrupole_coupling_size_MHz": 25.6, "highest_NQR_line_MHz": 12.8}}}, "structure": {"cell": {"a": 10.612, "b": 4.438, "c": 10.757, "beta": 118.86}, "sites": [["Ca", "4i", 0.0008, 0, 0.3326], ["Ca", "4i", 0.1949, 0, 0.1129], ["Rh", "4i", 0.2796, 0, 0.6319], ["Ga", "4i", 0.3429, 0, 0.4361], ["Ga", "4i", 0.4939, 0, 0.8764]], "relaxed_in": "r²SCAN", "starting_structure": "a calculated one from the Alexandria database"}, "ground_state": {"method": "r²SCAN", "program": "dft", "energy_above_hull_meV_per_atom": 28, "magnetic_order": "none"}, "notes_on_the_results": {"notes": ["By Löwdin's projections, Ga1's p orbital along the axis of Vzz holds 0.79 electrons, and the two across it 0.75 each on average; Ga2's p orbital along the axis of Vzz holds 0.84 electrons, and the two across it 0.86 each on average. These counts move charge from anions to cations, so they compare only between sites with like neighbours, and to about 0.03 electron. In our tests an imbalance of under 0.2 electron followed the gradient poorly.", "At Ca1, Ca2 and Rh, a coarser mesh of k-points may change the gradient by up to a quarter, or by 0.04 × 10²¹ V/m² where it is small.", "Where the asymmetry is near 1, Vzz's sign and axis say little."]}, "run_times": {"this_property": ["r²SCAN single point with electric field gradients, 2 runs (10 atoms): 28 s (960 k-points) and 55 s (2,304 k-points) on 16 vCPUs (AMD EPYC).", "r²SCAN single point (10 atoms, 450 k-points): 19 s on 16 vCPUs (AMD EPYC).", "Together these used 27 vCPU-minutes."]}}